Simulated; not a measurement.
{"material": "amorphous SiO₂/largely crystalline HfO₂ with an oxide layer of Lu, at 3.6×10¹⁴ cations/cm²", "family": "thinner and thicker dipole layers between amorphous silica and largely crystalline hafnia", "design": {"dopant": "Lu", "codopant": null, "share": 50, "cations": 4}, "added_cations_1e14_per_cm2": {"Lu": 3.63}, "method": "Learned potentials made this structure. NEP89 quenched the two films, and PET-MAD relaxed them, and then, with every mass set to 25 u, melted the middle of the stack at 5000 K, held it at 3200 K for 4.5 ps, cooled it to 1400 K in 9 ps and then to 100 K, and relaxed it. r²SCAN at 500 eV (PAW, Γ point, dipole correction) then relaxed it for up to 12 steps, towards 0.12 eV/Å. Atoms tagged 0 stayed where the potentials put them, and those tagged 2 moved as one body. The undoped stacks' and crystalline oxides' values were calculated beforehand in the DFT code, with the same PAW files. A threshold shift is the vacuum step of a blank, which is the same stack with a layer of HfO₂, less this stack's. The blank's layer has as many cations as this one. What HSE06 adds to the blank is taken from a blank with eight. No cell was tested for whether bonds still join the silica to the hafnia.", "check_against_measurements": "At this dose the method failed its check. With La, Al and Y, mean shifts from the blank were 0.165 V off, where predicting no shift gives 0.166, though the three came out in the measured order. From the stack with no layer, which wasn't the check's zero, they were 0.05 V off. The measured values were interpolated or scaled from other doses, and the other elements and quantities are unchecked at this one. No measured shift was compared for Lu.", "limits": "There is no silicon channel, gate metal or fixed charge, and the layer was put at the interface by hand. The potentials have no explicit long-range electrostatics. PET-MAD's energies favour large dipoles more than r²SCAN's do, so it probably exaggerates differences between layers. The slab's free faces can set its gap. The melt's height is fixed by an assumed volume for each oxide, which the added thickness mostly repeats.", "note": "This is one small glass. Its step scatters from glass to glass by 0.6 to 1.2 V, depending on the layer, so only the mean of many is a prediction. A state's shares are as the DFT code divides it among the atoms, and another division would give other shares.", "zero_of_the_shifts": "The blank only adds HfO₂ to HfO₂, which should shift nothing, yet its vacuum step lies 0.21 ± 0.05 V from that of the stack with no layer, for an unknown cause. So the zero of these shifts is unsure by about that much, and those from the blank were mostly more negative than the measured ones. This layer's mean shift is negative from the blank and positive from the stack with no layer, so the calculation doesn't show which way it moves a threshold.", "threshold_shift_of_all_cells_V": {"mean": -0.047, "standard_error": 0.087, "cells": 128, "mean_from_the_stack_with_no_layer": 0.166}, "r2SCAN": {"vacuum_step_hafnia_less_silica_eV": -0.211, "slab_gap_eV": 3.952, "highest_filled_state_shares": {"O": 0.95, "Si": 0.0, "Hf": 0.05, "Lu": 0.0}, "lowest_empty_state_shares": {"O": 0.44, "Si": 0.02, "Hf": 0.49, "Lu": 0.05}, "threshold_shift_V": -0.712, "largest_force_left_eV_per_angstrom": 0.262, "dopants": {"Lu": {"effective_coordination_number": 4.87, "oxygen_bond_angstrom": 2.187, "share_of_its_oxygens_on_Si": 0.68, "share_of_its_oxygens_on_Hf": 0.58}}, "Si_O_Si_bridges": 38, "oxygens_on_one_Si": 20, "O_O_bonds": 0}, "structure_from_the_learned_potentials": {"cell_angstrom": [10.5, 10.5, 28.0], "elements": "O O Si Si Si O O O Si O O Si O O Si O Si O Si Si O O O O O Si O Si O O O O Si O Si Si O O Si O O O O Si O O O O O O Si O O Si O O O O O O Si O Si O Si Si O O O Si Si O O O O O O O Hf O O Hf O Hf O Hf Hf O Hf O Hf Hf O O Hf O O O Hf O O O O O O Hf O O Hf O O Hf O O Hf O Hf O Hf O Hf Hf Hf O Hf O Hf O O O Hf O O O O O O O O O Hf O O Hf Lu Lu Lu O O O O O O Lu", "tags": "1110001110011001101110100001111000000010001001111010111100111110101110002211112111212211122112112221222112211121111121111221221112121211221111121111111111", "positions_angstrom": [[1.457, 8.908, 12.485], [9.188, 0.732, 10.776], [2.956, 8.684, 11.722], [5.177, 0.056, 6.952], [10.236, 8.836, 7.338], [8.065, 0.122, 8.651], [3.032, 9.39, 10.213], [4.083, 9.118, 12.776], [8.059, 7.821, 10.639], [1.141, 4.42, 7.732], [4.697, 5.555, 5.772], [9.898, 1.891, 11.712], [4.914, 6.309, 13.398], [2.021, 5.082, 5.367], [1.091, 3.98, 6.165], [0.351, 2.953, 11.015], [4.154, 1.416, 14.164], [6.965, 6.523, 6.915], [10.116, 10.003, 10.29], [4.813, 4.519, 9.585], [1.153, 6.039, 9.721], [5.476, 10.496, 8.515], [8.202, 6.861, 9.339], [4.266, 1.364, 6.553], [8.49, 2.088, 6.922], [3.159, 6.142, 5.897], [2.283, 10.496, 5.582], [6.703, 10.377, 9.577], [8.608, 2.626, 12.384], [1.033, 0.284, 10.402], [5.112, 5.685, 10.693], [9.384, 10.019, 6.542], [2.674, 8.983, 6.095], [4.204, 9.258, 6.673], [2.622, 1.268, 6.565], [8.585, 3.684, 6.579], [8.774, 4.814, 7.759], [2.877, 6.382, 7.484], [2.476, 0.372, 9.675], [6.706, 0.15, 6.346], [2.934, 7.616, 5.213], [1.292, 8.655, 6.927], [10.316, 5.243, 12.922], [8.154, 0.487, 7.073], [1.854, 2.555, 5.987], [10.254, 6.619, 15.097], [3.193, 4.524, 9.354], [4.156, 2.838, 15.037], [5.288, 3.188, 10.356], [9.471, 7.399, 7.145], [4.904, 1.782, 11.059], [7.084, 4.106, 5.988], [6.673, 3.052, 14.03], [8.199, 9.786, 14.816], [6.946, 8.936, 10.266], [6.205, 0.852, 10.759], [10.009, 3.853, 5.732], [5.543, 4.683, 8.135], [3.074, 7.069, 11.503], [7.92, 7.064, 12.037], [7.939, 2.164, 13.776], [9.499, 8.675, 11.114], [1.247, 7.156, 15.454], [2.164, 1.002, 8.125], [4.186, 5.978, 12.004], [2.068, 5.464, 8.548], [7.125, 8.584, 15.045], [3.495, 1.413, 10.342], [4.302, 7.898, 16.416], [8.352, 6.4, 7.778], [6.032, 5.204, 6.662], [10.206, 9.215, 8.919], [9.424, 3.451, 21.142], [1.919, 10.311, 20.523], [9.442, 1.69, 18.976], [0.11, 1.101, 12.945], [4.406, 5.328, 15.992], [1.39, 4.096, 15.119], [3.361, 8.712, 20.972], [6.67, 6.734, 17.569], [7.771, 4.488, 19.192], [7.606, 8.603, 17.519], [10.003, 8.795, 22.786], [5.923, 3.764, 19.842], [1.949, 1.716, 22.448], [3.13, 1.675, 20.785], [1.058, 10.24, 13.935], [4.902, 5.741, 19.917], [8.527, 5.472, 17.682], [4.178, 3.493, 20.938], [8.736, 1.532, 20.937], [0.571, 0.378, 18.827], [0.911, 8.972, 18.364], [6.86, 4.867, 21.682], [6.002, 10.43, 19.954], [2.636, 0.844, 14.117], [9.815, 7.145, 20.901], [7.262, 7.858, 22.713], [5.986, 6.731, 21.761], [1.592, 6.799, 17.002], [9.93, 10.286, 20.647], [1.554, 3.667, 20.648], [2.03, 8.763, 22.602], [6.907, 2.07, 20.307], [8.111, 4.955, 15.801], [0.676, 7.038, 22.362], [1.773, 6.927, 20.663], [2.327, 6.57, 14.438], [2.774, 8.879, 17.216], [2.415, 5.174, 18.772], [1.942, 5.142, 22.671], [5.07, 0.984, 17.108], [7.717, 0.555, 13.939], [3.198, 4.679, 12.438], [8.995, 1.84, 16.924], [9.596, 9.242, 14.161], [8.769, 5.355, 20.903], [9.305, 7.325, 17.816], [1.045, 3.757, 18.642], [5.912, 9.891, 17.856], [0.778, 7.026, 18.837], [3.073, 5.288, 20.963], [0.561, 3.5, 22.342], [5.405, 4.228, 17.95], [8.432, 8.654, 21.308], [9.945, 1.534, 22.63], [3.181, 4.73, 14.55], [10.216, 5.275, 19.178], [5.015, 0.372, 15.082], [7.429, 10.448, 21.306], [4.709, 6.198, 17.858], [9.966, 5.325, 22.683], [0.229, 0.875, 16.918], [5.446, 8.503, 20.524], [7.535, 6.95, 20.384], [3.304, 7.966, 18.955], [3.991, 6.878, 22.023], [4.357, 0.136, 21.21], [4.773, 1.551, 19.069], [9.124, 2.544, 14.93], [9.998, 4.491, 14.791], [7.908, 9.323, 19.25], [3.187, 0.233, 17.269], [0.737, 10.384, 22.236], [9.752, 7.39, 12.964], [1.234, 4.738, 11.362], [5.071, 8.223, 14.41], [9.991, 3.777, 17.157], [6.89, 2.098, 16.878], [1.496, 8.794, 15.476], [1.871, 1.924, 19.031], [4.654, 1.747, 12.649], [8.414, 10.241, 16.398], [6.131, 3.913, 15.824]]}, "structure_after_r2SCAN": {"cell_angstrom": [10.5, 10.5, 28.0], "elements": "O O Si Si Si O O O Si O O Si O O Si O Si O Si Si O O O O O Si O Si O O O O Si O Si Si O O Si O O O O Si O O O O O O Si O O Si O O O O O O Si O Si O Si Si O O O Si Si O O O O O O O Hf O O Hf O Hf O Hf Hf O Hf O Hf Hf O O Hf O O O Hf O O O O O O Hf O O Hf O O Hf O O Hf O Hf O Hf O Hf Hf Hf O Hf O Hf O O O Hf O O O O O O O O O Hf O O Hf Lu Lu Lu O O O O O O Lu", "tags": "1110001110011001101110100001111000000010001001111010111100111110101110002211112111212211122112112221222112211121111121111221221112121211221111121111111111", "positions_angstrom": [[1.433, 8.985, 12.308], [9.326, 1.105, 10.491], [2.943, 8.788, 11.574], [5.177, 0.056, 6.952], [10.236, 8.836, 7.338], [8.065, 0.122, 8.651], [3.036, 9.398, 10.036], [3.96, 9.48, 12.6], [8.108, 7.912, 10.619], [1.141, 4.42, 7.732], [4.697, 5.555, 5.772], [10.066, 2.252, 11.428], [5.211, 6.817, 13.198], [2.021, 5.082, 5.367], [1.091, 3.98, 6.165], [0.652, 3.215, 10.772], [4.22, 1.768, 14.054], [6.965, 6.523, 6.915], [10.096, 10.21, 10.171], [4.846, 4.594, 9.584], [1.18, 6.163, 9.661], [5.476, 10.496, 8.515], [8.228, 6.932, 9.323], [4.266, 1.364, 6.553], [8.49, 2.088, 6.922], [3.159, 6.142, 5.897], [2.283, 10.496, 5.582], [6.694, 10.376, 9.571], [8.815, 3.124, 11.997], [1.086, 0.333, 10.392], [5.228, 5.786, 10.624], [9.384, 10.019, 6.542], [2.674, 8.983, 6.095], [4.204, 9.258, 6.673], [2.622, 1.268, 6.565], [8.585, 3.684, 6.579], [8.774, 4.814, 7.759], [2.877, 6.382, 7.484], [2.513, 0.412, 9.642], [6.706, 0.15, 6.346], [2.934, 7.616, 5.213], [1.292, 8.655, 6.927], [10.767, 5.618, 12.956], [8.154, 0.487, 7.073], [1.854, 2.555, 5.987], [10.555, 7.181, 15.059], [3.206, 4.61, 9.426], [4.415, 3.117, 15.057], [5.33, 3.233, 10.258], [9.471, 7.399, 7.145], [4.969, 1.861, 11.007], [7.084, 4.106, 5.988], [6.875, 3.681, 13.656], [8.442, 10.44, 14.511], [6.884, 8.93, 10.268], [6.244, 0.887, 10.738], [10.009, 3.853, 5.732], [5.543, 4.683, 8.135], [3.184, 7.185, 11.42], [8.149, 7.148, 12.013], [8.156, 2.801, 13.426], [9.38, 9.013, 11.084], [1.558, 7.74, 15.357], [2.164, 1.002, 8.125], [4.406, 6.221, 11.963], [2.068, 5.464, 8.548], [7.341, 9.276, 14.768], [3.541, 1.409, 10.375], [4.557, 8.435, 16.113], [8.352, 6.4, 7.778], [6.032, 5.204, 6.662], [10.206, 9.215, 8.919], [9.87, 4.424, 20.748], [2.364, 11.285, 20.129], [9.83, 2.506, 18.589], [0.193, 1.469, 12.709], [4.749, 5.831, 15.725], [1.748, 4.752, 15.72], [3.807, 9.685, 20.578], [7.02, 7.547, 17.182], [8.246, 5.46, 18.88], [7.754, 9.476, 17.214], [10.449, 9.769, 22.392], [6.422, 4.756, 19.579], [2.395, 2.69, 22.054], [3.576, 2.649, 20.391], [1.248, 10.612, 13.586], [5.404, 6.716, 19.572], [8.802, 6.399, 17.286], [4.624, 4.467, 20.544], [9.182, 2.506, 20.543], [1.099, 1.374, 18.326], [1.311, 9.923, 17.946], [7.306, 5.841, 21.288], [6.428, 11.392, 19.566], [2.655, 1.439, 13.906], [10.261, 8.119, 20.507], [7.708, 8.832, 22.319], [6.432, 7.705, 21.367], [1.857, 7.553, 16.942], [10.375, 11.26, 20.252], [2.0, 4.641, 20.254], [2.476, 9.737, 22.208], [7.32, 3.005, 19.872], [8.4, 5.73, 15.4], [1.121, 8.011, 21.968], [2.218, 7.9, 20.269], [2.576, 6.98, 14.382], [3.166, 9.659, 16.924], [3.218, 5.909, 18.354], [2.388, 6.116, 22.277], [5.204, 1.854, 16.788], [7.939, 1.185, 13.62], [3.47, 4.938, 12.535], [9.218, 2.528, 16.661], [9.811, 9.743, 13.946], [9.215, 6.328, 20.509], [9.554, 8.27, 17.525], [1.586, 4.814, 18.056], [6.116, 10.724, 17.5], [0.82, 8.142, 18.603], [3.518, 6.261, 20.568], [1.007, 4.473, 21.948], [5.999, 5.069, 17.64], [8.878, 9.628, 20.914], [10.391, 2.508, 22.236], [3.366, 5.159, 14.6], [10.699, 6.193, 18.746], [4.974, 0.601, 14.908], [7.874, 11.422, 20.912], [5.024, 6.889, 17.545], [10.411, 6.299, 22.289], [0.502, 1.703, 16.462], [5.892, 9.476, 20.13], [7.988, 7.936, 19.978], [3.789, 8.954, 18.638], [4.437, 7.852, 21.629], [4.803, 1.109, 20.816], [5.079, 2.43, 18.681], [9.321, 3.232, 14.6], [10.312, 5.03, 14.845], [8.262, 10.323, 18.845], [3.31, 1.065, 17.12], [1.183, 11.358, 21.842], [9.953, 7.74, 12.902], [1.515, 4.975, 11.339], [5.291, 8.815, 14.155], [10.069, 4.549, 16.891], [7.12, 2.774, 16.489], [1.823, 9.355, 15.188], [2.27, 2.995, 18.566], [4.827, 2.054, 12.591], [8.686, 10.971, 16.054], [6.543, 4.61, 15.468]]}, "run_times": ["melt and quench of 2 cells with the learned potential PET-MAD, 64 runs (154 atoms): 1,735 to 4,875 s each on 4 vCPUs (AMD EPYC, Intel Xeon).", "r²SCAN relaxation, 128 runs (154 atoms): 93 to 988 s each on 16 vCPUs (AMD EPYC, Intel Xeon).", "HSE06 single point, 4 runs (154 atoms): 385 to 633 s each on 16 vCPUs (AMD EPYC, Intel Xeon)."]}